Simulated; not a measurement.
{"formula": "TeSeO4", "space_group": "Cc", "property": "refractive index and optical absorption", "method": {"name": "r²SCAN by independent particles, moved to HSE06's gap, without excitons, local fields, phonons or spin–orbit coupling", "program": "dft", "known_error": "In our tests on 54 crystals with direct gaps over 1.2 eV, it missed the refractive index measured below the gap by 3% on average, while Abbe numbers were about a quarter too high, and absorption near the edge was often only half the measured."}, "notes": ["Coordinates of k are in the reciprocal axes of the conventional cell.", "The remaining notes are on the crystal's structure and ground state.", "The gap in r²SCAN is typically 20 to 30% too narrow, by our tests.", "With spin–orbit coupling a gap in r²SCAN is usually too narrow, so it needn't be nearer the real one than the gap without."], "caution": "Some of these results are doubtful; see the notes after them.", "structure": {"cell": {"a": 8.078, "b": 12.558, "c": 4.461, "beta": 123.4}, "sites": [["Te", "4a", 0, 0.1107, 0], ["Se", "4a", 0.0015, 0.3777, 0.2584], ["O", "4a", 0.1882, 0.3902, 0.1808], ["O", "4a", 0.3147, 0.1068, 0.3124], ["O", "4a", 0.4979, 0.4528, 0.885], ["O", "4a", 0.4988, 0.2544, 0.8238]], "relaxed_in": "r²SCAN", "starting_structure": "a measured one from the Crystallography Open Database"}, "values": {"refractive_index_at_long_wavelengths": 2.06, "electronic_permittivity": 4.26, "refractive_index_at_589_nm": 2.14, "refractive_index_at_589_nm_by_polarisation": {"along c": 1.97, "along b": 2.13, "perpendicular to the bc plane": 2.3}, "birefringence_at_long_wavelengths": 0.274, "birefringence_at_589_nm": 0.326, "abbe_number": 20, "onset_of_direct_absorption_at_1_per_μm_eV": 4.31, "onset_above_band_gap_eV": 0.12, "onset_of_direct_absorption_at_10_per_μm_eV": 4.32, "direct_absorption_at_589_nm_per_μm": 0, "efficiency_of_an_ideal_solar_cell_0.5_μm_thick_by_direct_absorption_percent": 0.0}, "ground_state": {"method": "r²SCAN", "program": "dft", "energy_above_hull_meV_per_atom": 0, "magnetic_order": "none"}, "notes_on_the_results": {"notes": ["Every transition is moved up by 0.78 eV, which makes the least direct gap 4.31 eV, as in HSE06. The band gap in HSE06 is 4.19 eV, and without phonons nothing is absorbed between the two.", "The transition across r²SCAN's least direct gap, at a point near k = (0.06, 0.63, 0.39), is allowed: its Kane energy 2|p|²/m is 2.5 eV, as a mean over polarisations.", "The polarisations' onsets lie close together: their spread, from where one reaches 1 per μm to where all do, is 0.02 eV.", "Up to 11 eV, the mean ε₂, smoothed, has peaks of 5.8 at 5.4 eV, 5.7 at 6.3 eV and 4.7 at 7.9 eV.", "Spin–orbit coupling, which is left out, narrows the least direct gap by 0.13 eV, and may move the onsets by as much.", "The onsets share the error of HSE06's gap. In our tests on crystals other than halides to which it gave 4 to 6 eV, HSE06 missed 14 measured band gaps by 0.4 eV on average, nearly always too narrow, and 28 edges of absorption by as much, either way.", "The remaining notes are on the crystal's structure and ground state.", "The crystal's structure is within 0.1 Å of space group Ima2.", "The crystal's relaxation began in space group P1 with 12 atoms in the primitive cell, and ended within 0.03 Å of the higher symmetry of space group Cc."]}, "run_times": {"this_property": ["HSE06 single point with band energies (12 atoms, 45 k-points, bands at 6 k-points): 1.9 min on 16 vCPUs (Intel Xeon).", "r²SCAN single point with independent-particle optics, 2 runs (12 atoms, 112 k-points): 27 s (1 k-point for the optics, 23 empty bands) and 6.0 min (40 empty bands) on 4 vCPUs (AMD EPYC).", "Together these used 57 vCPU-minutes."]}}